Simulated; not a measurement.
{"formula": "KLiZrCl6", "space_group": "P-31c", "property": "effective masses", "method": {"name": "r²SCAN+rVV10 without spin–orbit coupling or phonons, as the bare bands' conductivity masses, averaged over each edge's carriers at 300 K", "program": "The DFT code and BoltzTraP2 26.3.1"}, "notes": ["A carrier's mass is the harmonic mean over directions.", "The distance to the next band is the least at one k-point, among the states within 0.1 eV of the edge.", "A density-of-states mass gives the effective density of states at 300 K, and can lie under the conductivity mass where a band isn't parabolic.", "The remaining notes are on the crystal's structure and ground state.", "The gap of a halide in r²SCAN+rVV10 is typically 25 to 35% too narrow, by our tests."], "caution": "Some of these results are doubtful; see the notes after them.", "values": {"electron_mass_mₑ": 21, "electron_masses_by_direction_mₑ": {"in the ab plane": 28, "along c": 14}, "electron_density_of_states_mass_mₑ": 13, "effective_density_of_conduction_states_at_300_K_per_cm3": 1.2e+21, "conduction_bottom_at": "Γ", "distance_to_the_next_conduction_band_eV": 0.0, "hole_mass_mₑ": 17, "hole_masses_by_direction_mₑ": {"in the ab plane": 16, "along c": 19}, "hole_density_of_states_mass_mₑ": 28, "effective_density_of_valence_states_at_300_K_per_cm3": 3.7e+21, "valence_top_at": "M", "distance_to_the_next_valence_band_eV": 0.0}, "structure": {"cell": {"a": 6.526, "c": 13.316}, "sites": [["K", "2b", 0, 0, 0], ["Li", "2c", "1/3", "2/3", 0.25], ["Zr", "2d", "2/3", "1/3", 0.25], ["Cl", "12i", 0.0082, 0.3756, 0.6425]], "relaxed_in": "r²SCAN+rVV10", "starting_structure": "a calculated one from the Alexandria database"}, "ground_state": {"method": "r²SCAN+rVV10", "program": "dft", "energy_above_hull_meV_per_atom": 15, "magnetic_order": "none"}, "notes_on_the_results": {"notes": ["The valence band comes within 0.02 eV of its top at Γ too.", "A check of the slopes at some points suggests that the interpolation makes the electrons about 9% too heavy."], "on_the_method": {"known_error": "We have no test on bands as narrow as its electrons' and holes', whose masses depend strongly on the functional, and whose real carriers often hop as small polarons."}}, "run_times": {"this_property": ["r²SCAN+rVV10 single point with band energies, 5 runs (18 atoms, 32 k-points): from 12 s (bands at 150 k-points) to 25 s (bands at 320 k-points) on 16 vCPUs (AMD EPYC), summing to 83 s.", "BoltzTraP2, band interpolation and Boltzmann transport (18 atoms, 20 bands, 203 irreducible k-points): 7 s on 4 vCPUs (AMD EPYC).", "Together these used 23 vCPU-minutes."]}}